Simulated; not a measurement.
{"formula": "KAlH4", "space_group": "Pnma", "property": "dielectric response", "method": {"name": "r²SCAN perturbation theory, at 0 K", "program": "dft", "known_error": "In our tests against measurements, in r²SCAN, electronic permittivities of main-group and closed-shell compounds were typically 4% too high (65 crystals), and static ones under 20 were 4% off (85, mostly measured at room temperature)."}, "notes": ["The indices and the reflectance, at normal incidence, hold well below the gap and above the vibrations, and the polarisability is by Clausius and Mossotti's relation. A single permittivity is a mean over directions, and the single index and the reflectance follow from the mean electronic permittivity. The principal indices are listed lowest first, and the birefringence is their spread.", "Tensors have x along a and y in the plane of a and b, and a Born tensor is that of the atom at its site's listed position, with a row for each direction of the field. An element's sites are numbered in the structure's order.", "The listed frequencies are harmonic, at Γ and transverse, with each degenerate set given once. Stability away from Γ wasn't calculated.", "The remaining notes are on the crystal's structure and ground state.", "The gap in r²SCAN is typically 20 to 30% too narrow, by our tests."], "values": {"static_permittivity": 7.55, "electronic_permittivity": 2.59, "ionic_permittivity": 4.96, "refractive_index": 1.61, "principal_refractive_indices": [1.605, 1.607, 1.615], "birefringence": 0.011, "reflectance_below_the_gap": 0.054, "electronic_polarisability_Å3_per_formula_unit": 7.52, "static_permittivity_tensor": [[6.19, 0, 0], [0, 9.43, 0], [0, 0, 7.03]], "electronic_permittivity_tensor": [[2.58, 0, 0], [0, 2.61, 0], [0, 0, 2.57]], "born_charges_e": [{"site": "K", "mean": 1.13, "tensor": [[1.12, 0, -0.07], [0, 1.15, 0], [-0.07, 0, 1.14]]}, {"site": "Al", "mean": 1.41, "tensor": [[1.41, 0, 0.09], [0, 1.45, 0], [0.05, 0, 1.37]]}, {"site": "H1", "mean": -0.63, "tensor": [[-0.66, 0, 0.05], [0, -0.59, 0], [0.08, 0, -0.64]]}, {"site": "H2", "mean": -0.65, "tensor": [[-0.74, 0, 0.1], [0, -0.6, 0], [0.09, 0, -0.61]]}, {"site": "H3", "mean": -0.63, "tensor": [[-0.56, 0, -0.03], [0, -0.7, 0.1], [-0.01, 0.09, -0.63]]}], "infrared_active_frequencies_cm-1": [82, 100, 102, 107, 113, 142, 143, 272, 277, 329, 375, 697, 720, 758, 781, 803, 804, 816, 890, 1726, 1737, 1763, 1775, 1799, 1832, 1845], "permittivity_that_each_adds": [0.13, 0.72, 1.86, 0.41, 0.13, 0.28, 0.34, 0.0, 0.01, 0.0, 0.01, 0.35, 0.28, 0.01, 0.27, 0.03, 0.0, 0.0, 0.0, 0.04, 0.04, 0.0, 0.03, 0.0, 0.01, 0.0], "other_optical_frequencies_cm-1": [54, 59, 67, 74, 78, 83, 108, 121, 125, 133, 135, 137, 149, 156, 250, 261, 271, 281, 318, 319, 333, 343, 695, 751, 761, 771, 783, 800, 802, 804, 819, 821, 843, 864, 1726, 1739, 1739, 1742, 1776, 1781, 1782, 1827, 1833], "highest_polar_longitudinal_frequency_cm-1": 1849}, "measured": ["Measured: highest zone-centre phonon 1779 cm⁻¹ (Raman)."], "structure": {"cell": {"a": 8.788, "b": 5.701, "c": 7.268}, "sites": [["K", "4c", 0.1769, 0.25, 0.1636], ["Al", "4c", 0.0687, 0.25, 0.6811], ["H", "4c", 0.2129, 0.25, 0.5417], ["H", "4c", 0.4076, 0.25, 0.9272], ["H", "8d", 0.0802, 0.0198, 0.8127]], "relaxed_in": "r²SCAN", "starting_structure": "a calculated one from the Materials Project"}, "ground_state": {"method": "r²SCAN", "program": "dft", "energy_above_hull_meV_per_atom": 0, "magnetic_order": "none"}, "notes_on_the_results": {"notes": ["Of the 4.96 that the ions add to the mean permittivity, 1.86 comes from the vibration at 102 cm⁻¹ (kinetic energy 42% Al, 41% K and 17% H), 0.72 from that at 100 cm⁻¹ (57% Al, 27% K and 16% H) and 0.41 from that at 107 cm⁻¹ (68% Al, 20% H and 12% K). The lowest vibration that adds 0.1 or more is at 82 cm⁻¹ (90% K), and adds 0.13. The polar vibrations' mean frequency, weighted by what each adds and taken over inverse squares, is 119 cm⁻¹.", "The lowest optical vibration's kinetic energy is 76% K and 21% Al, and the highest one's 99% H.", "The structure's symmetry forbids piezoelectricity."]}, "run_times": {"this_property": ["r²SCAN DFPT Γ-point phonons, permittivity and Born charges with their ground state (24 atoms, 24 k-points, further k-points of its own for the field's response): 24 s on 16 vCPUs (Intel Xeon)."]}}